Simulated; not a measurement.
{"property": "how strain changes a hop's barrier", "host": "rock-salt MgO", "formula": "MgO", "defect": "an interstitial Mn", "symbol": "Mn_i", "method": "Plane-wave PAW DFT, in a supercell of 160 sites with one k-point away from Γ, Gaussian smearing of 0.01 eV and no symmetry, at 0 K and without vibrations, dispersion or spin–orbit coupling. The starts are the lowest form and the highest saddle of the lowest path for long-range travel that a search with elastic bands had found in r²SCAN, without strain and with an older build. r²SCAN relaxed the atoms to 0.005 eV/Å without strain, and to 0.01 at each strain of the series. The saddle, to twice those forces, came from a minimum-mode search that tested its curvature and order once but not its ends, and was mostly followed by relaxations across that mode and our own Newton steps along it. HSE06 and PBEsol each moved the atoms again, without strain. Each method has its own lattice and elastic constants, and its cutoff's middle is 570 eV in r²SCAN, 510 eV in HSE06 and 510 eV in PBEsol. Each relaxed cell was searched for lower electronic states, with an open shell's net spin held. A strained one starts from the unstrained structure and magnetic order, so another form may come lower under strain. Dipoles come from the stress less the perfect supercell's, averaged over the defect's own symmetry. Charged formation energies have Kumagai and Oba's correction, with r²SCAN's static permittivity and its slope in the strain. Their dipoles take the band edge's own slope, in place of the program's estimated offset. A barrier is a plain difference of energies.", "known_error": "This kind missed its check against measurements. The main methods missed five measured migration volumes, all small, by 93% of their mean size on average. Only one was in a host with a gap, germanium, where r²SCAN has the right sign but over twice the size. No saddle's anisotropy was checked. A migration volume can depend on the supercell's size, mostly in oxides and Ge. In r²SCAN a larger supercell changed 13 of 77 migration volumes by over 10% and 0.5 Å³, with a median of 19% among those. Ten of them were among the 32 in oxides, and two among the five in Ge.", "definitions": "Strain and stress are positive in tension. The conventional cell's a lies along x and its b in the plane of x and y, and tensors are listed as xx, yy, zz, yz, xz and xy. The elastic dipole is minus the formation energy's slope in the strain, with the atoms' chemical potentials fixed. The relaxation volume is that energy's slope in the pressure, where 1 Å³ is 6.24 meV/GPa. It's the crystal's change of volume at a fixed number of sites. An atom's listed neighbours are only its nearest, and may leave out bonds that are over about a tenth longer. A charged defect's values depend on where its electrons go, and have the Fermi level tied to the valence band's top unless they name the conduction band. Where a strain splits either edge, dipoles and slopes take its mean. The barrier is the saddle's energy over the lowest form's, which needn't lie beside it, and leaves out the defect's formation. The migration dipole is the saddle's less the mean over the lowest form's orientations, and a positive migration volume means that pressure raises the barrier. Under biaxial strain the crystal is a film on the named plane with a free face, and under uniaxial stress a bar along the named direction with free sides, both by linear elasticity. Slopes are for the printed orientation under each equivalent plane or direction. The series takes at each sign the one that lowers the energy most, as if the defect could turn, and does so for the form and the saddle separately, so it gives the easiest copy of this hop, which needn't be enough for long-range travel. The barrier's slopes hold only while a strain splits the lowest form's orientations by less than kT.", "notes": ["Another form lay within 0.15 eV of the lowest, and could fall below it under strain.", "This charge needn't be the stable one at a given Fermi level.", "All the methods share a supercell and k-point that needn't have the host's symmetry. Where an unpaired electron has nearly equal orbitals to choose from, that can pick one or turn the dipole."], "host_crystal": {"space_group": "Fm-3m", "a_b_c_Å": {"r²SCAN": [4.204, 4.204, 4.204], "HSE06": [4.202, 4.202, 4.202], "PBEsol": [4.215, 4.215, 4.215]}, "volume_per_atom_Å3": {"r²SCAN": 9.29, "HSE06": 9.27, "PBEsol": 9.36}, "bulk_modulus_GPa": {"r²SCAN": 167, "HSE06": 167, "PBEsol": 157}, "elastic_constants_in_r²SCAN_GPa": {"C11": 310, "C12": 95, "C44": 157}, "band_gap_eV": {"r²SCAN": 5.69, "HSE06": 6.55, "PBEsol": 4.62}, "gap_under_pressure_meV_per_GPa": {"r²SCAN": 61.2, "HSE06": 64.5, "PBEsol": 61.0}}, "lowest_form": {"charge": 2, "net_spin_μB": 5, "structure_in_r²SCAN": {"point_group_within_0.04_Å": "-43m", "in_words": "One Mn lies between the sites, with 4 O at 1.91 Å and 4 Mg at 2.30 Å. The host's other largest moves are Mg by 0.48 Å, Mg by 0.48 Å, Mg by 0.48 Å and Mg by 0.48 Å. The largest moments, in μB, are 4.00 on Mn, 0.17 on O, 0.17 on O and 0.17 on O.", "nearest_atoms_Å": ["Mn 0.00 0.00 0.00", "O -1.10 1.10 1.10", "O -1.10 -1.11 -1.10", "O 1.10 1.11 -1.10", "O 1.10 -1.11 1.10", "Mg -1.33 1.33 -1.33", "Mg -1.33 -1.33 1.33", "Mg 1.33 1.33 1.33", "Mg 1.33 -1.33 -1.33"]}, "Bader_charges_and_volumes_in_r²SCAN": "Mn +1.09 e and 9.2 Å³; the perfect host's Mg +1.74 e and 4.4 Å³; the perfect host's O -1.74 e and 14.1 Å³", "elastic_dipole_eV": {"r²SCAN": [28.9, 28.9, 28.9, 0.0, 0.0, 0.0], "HSE06": [28.8, 28.8, 28.8, 0.0, 0.0, 0.0], "PBEsol": [27.4, 27.4, 27.4, 0.0, 0.0, 0.0]}, "relaxation_volume_Å3": {"r²SCAN": 27.7, "HSE06": 27.6, "PBEsol": 27.9}, "relaxation_volume_with_the_Fermi_level_at_the_conduction_band_Å3": {"r²SCAN": 47.3, "HSE06": 48.3, "PBEsol": 47.4}}, "saddle": {"charge": 2, "net_spin_μB": 5, "structure_in_r²SCAN": {"point_group_within_0.04_Å": "mmm", "in_words": "One Mn lies between the sites, with 2 O at 1.82 Å and 2 Mg at 2.22 Å. One Mg has 2 O at 1.84 Å, 2 O at 2.04 Å, 1 Mn at 2.22 Å and 1 Mg at 2.49 Å, and lies 0.74 Å from a site of Mg, which in the perfect crystal has 6 neighbours at a mean 2.10 Å. The host's other largest moves are Mg by 0.73 Å, O by 0.34 Å and O by 0.34 Å. The largest moments, in μB, are 4.12 on Mn, 0.13 on O and 0.13 on O.", "nearest_atoms_Å": ["Mg 0.00 -0.79 -0.78", "Mn 0.00 0.79 0.78", "O 0.00 -0.51 2.06", "O 0.00 2.08 -0.50", "O 0.00 -0.29 -2.55", "O 0.00 -2.56 -0.29", "O -1.90 -0.26 -0.27", "O 1.90 -0.26 -0.26", "Mg 0.00 2.36 2.34", "Mg 0.00 -2.55 -2.54"]}, "Bader_charges_and_volumes_in_r²SCAN": "Mn +1.17 e and 9.3 Å³; Mg +1.69 e and 4.3 Å³", "elastic_dipole_eV": {"r²SCAN": [10.7, 38.3, 38.3, 1.2, 0.0, 0.0], "HSE06": [10.5, 38.2, 38.2, 0.9, 0.0, 0.0], "PBEsol": [10.7, 36.1, 36.1, 1.9, 0.0, 0.0]}, "relaxation_volume_Å3": {"r²SCAN": 28.0, "HSE06": 27.8, "PBEsol": 28.2}, "relaxation_volume_with_the_Fermi_level_at_the_conduction_band_Å3": {"r²SCAN": 47.6, "HSE06": 48.5, "PBEsol": 47.7}}, "hop": {"largest_moves_between_its_ends": "Mn by (-2.1, 0.0, 0.0) Å", "barrier_eV": {"r²SCAN": 0.67, "HSE06": 0.63, "PBEsol": 0.72}, "migration_dipole_eV": {"r²SCAN": [-18.1, 9.5, 9.5, 1.2, 0.0, 0.0], "HSE06": [-18.2, 9.5, 9.5, 0.9, 0.0, 0.0], "PBEsol": [-16.6, 8.8, 8.8, 1.9, 0.0, 0.0]}, "migration_volume_Å3": {"r²SCAN": 0.3, "HSE06": 0.3, "PBEsol": 0.4}, "slopes_of_the_barrier": {"meV_per_%_of_biaxial_strain": {"(0 0 1), (0 1 0)": {"r²SCAN": 145, "HSE06": 148, "PBEsol": 132}, "(1 0 0)": {"r²SCAN": -301, "HSE06": -307, "PBEsol": -279}}, "meV_per_%_of_strain_under_uniaxial_stress": {"[1 1 0], [1 -1 0], [1 0 -1], [1 0 1]": {"r²SCAN": 69, "HSE06": 71, "PBEsol": 62}, "[0 1 1]": {"r²SCAN": -155, "HSE06": -156, "PBEsol": -151}, "[0 1 -1]": {"r²SCAN": -131, "HSE06": -137, "PBEsol": -111}}}, "classical_rates_with_an_assumed_prefactor_of_1e13_per_s": {"at_400_°C": {"log10_of_hops_per_s": {"r²SCAN": 8.0, "HSE06": 8.3, "PBEsol": 7.6}, "factor_at_1_GPa_of_pressure": {"r²SCAN": 0.97, "HSE06": 0.97, "PBEsol": 0.96}, "range_of_the_methods_in_decades": 0.7}}}, "agreement_of_the_methods": "Each of the defect's volumes and slopes has 3 methods. Of the 9 that aren't close to zero, they agree on every sign, and their range is a median 3% of the largest size.", "series_in_r²SCAN": {"hydrostatic_pressure": {"volume_change_%": [-1.5, 0.0, 1.5], "pressure_GPa": [2.58, 0.0, -2.42], "lowest_form": {"mean_distance_from_Mn_to_its_4_nearest_O_Å": [1.903, 1.91, 1.917]}, "saddle": {"mean_distance_from_Mn_to_its_2_nearest_O_Å": [1.818, 1.824, 1.831]}, "barrier_eV": [0.677, 0.673, 0.668]}, "biaxial_strain_on_(0 0 1)_unless_another_is_named": {"strain_%": [-2.0, -1.0, 0.0, 1.0, 2.0], "stress_GPa": [-7.88, -3.7, 0.0, 3.26, 6.12], "volume_change_per_unit_strain": 1.39, "lowest_form": {"mean_distance_from_Mn_to_its_4_nearest_O_Å": [1.905, 1.906, 1.91, 1.92, 1.932]}, "saddle": {"plane": ["(0 0 1)", "(0 0 1)", null, "(1 0 0)", "(1 0 0)"], "mean_distance_from_Mn_to_its_2_nearest_O_Å": [1.821, 1.822, 1.824, 1.838, 1.852]}, "barrier_eV": [0.547, 0.579, 0.673, 0.45, 0.33]}, "uniaxial_stress_along_[1 1 0]_unless_another_is_named": {"strain_%": [-1.0, 0.0, 1.0], "stress_GPa": [-3.4, 0.0, 3.19], "volume_change_per_unit_strain": 0.66, "lowest_form": {"mean_distance_from_Mn_to_its_4_nearest_O_Å": [1.908, 1.91, 1.914]}, "saddle": {"direction": ["[1 1 0]", null, "[0 1 1]"], "mean_distance_from_Mn_to_its_2_nearest_O_Å": [1.823, 1.824, 1.826]}, "barrier_eV": [0.618, 0.673, 0.539]}}, "run_times": ["r²SCAN relaxation and search for lower states of the perfect supercell, in the DFT code (160 atoms): 104 s on 8 vCPUs (AMD EPYC).", "r²SCAN relaxation and search for lower states, in the DFT code (161 atoms): 284 s on 8 vCPUs (Intel Xeon).", "r²SCAN relaxations and searches for lower states under strain of the perfect supercell, in the DFT code, 5 runs (160 atoms): 140 to 279 s each on 8 vCPUs (AMD EPYC).", "r²SCAN relaxations and searches for lower states under strain, in the DFT code (161 atoms): 3,345 s on 8 vCPUs (Intel Xeon).", "r²SCAN saddle search and search for lower states, in the DFT code (161 atoms): 1,207 s on 8 vCPUs (Intel Xeon).", "r²SCAN saddle searches and searches for lower states under strain, in the DFT code (161 atoms): 1,688 s on 8 vCPUs (Intel Xeon).", "HSE06 relaxation and search for lower states of the perfect supercell, in the DFT code (160 atoms): 27 s on one H100.", "HSE06 relaxation and search for lower states, in the DFT code (161 atoms): 27 s on one H100.", "HSE06 saddle search and search for lower states, in the DFT code (161 atoms): 27 s on one H100.", "PBEsol relaxation and search for lower states of the perfect supercell, in the DFT code (160 atoms): 60 s on 8 vCPUs (AMD EPYC).", "PBEsol relaxation and search for lower states, in the DFT code (161 atoms): 198 s on 8 vCPUs (AMD EPYC 9755).", "PBEsol saddle search and search for lower states, in the DFT code (161 atoms): 177 s on 8 vCPUs (AMD EPYC 9755)."]}